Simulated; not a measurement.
{"formula": "Mg3In2F8", "space_group": "C2/m", "property": "Seebeck coefficient against doping and temperature", "of": {"carriers": "electrons"}, "method": {"name": "Boltzmann equation at a constant relaxation time, on HSE06's bands with spin–orbit coupling, as our own script fitted them to its levels and r²SCAN's", "program": "The DFT code and BoltzTraP2 26.3.1", "known_error": "In our only tests with gaps over 1 eV in r²SCAN, on three oxides and TiCoSb, whose gaps reach 2.2 eV, it fell short of all 14 measured coefficients, typically by a third."}, "notes": ["BoltzTraP2 interpolated the bands from 470 k-points that symmetry leaves distinct, and misses further points near the edges by about 1 meV.", "Each mass is that of one parabolic band with as many electrons and the same conductivity or Seebeck coefficient.", "While one sign of carrier conducts, the coefficient depends on how the relaxation time changes with energy, and not on its length. The second set of values has scattering in proportion to the density of states, which in doped crystals missed measurements by more, nearly always falling short, and sometimes had the wrong sign.", "The highest power factor is sought among the dopings of 10¹⁷ to 10²¹ per cm³ that give the coefficient the carriers' own sign, and leave the Fermi level within 0.5 eV of the gap.", "Doping only moves the Fermi level in the static crystal's bands, which is crude at 10²¹ per cm³. Phonon drag and polarons are left out, and whether the crystal can be so doped or so heated isn't calculated.", "The remaining notes are on the crystal's structure and ground state.", "The gap of a halide in r²SCAN+rVV10 is typically 25 to 35% too narrow, by our tests."], "caution": "Some of these results are doubtful; see the notes after them.", "structure": {"cell": {"a": 14.447, "b": 5.971, "c": 5.167, "beta": 109.3}, "sites": [["Mg", "2a", 0, 0, 0], ["Mg", "4h", 0, 0.2558, 0.5], ["In", "4i", 0.3115, 0, 0.8328], ["F", "4i", 0.071, 0, 0.3971], ["F", "4i", 0.4184, 0, 0.5617], ["F", "8j", 0.076, 0.2389, 0.8963]], "relaxed_in": "r²SCAN+rVV10", "starting_structure": "a calculated one from the Alexandria database"}, "values": {"net_doping_per_cm3": [1e+18, 1e+19, 1e+20, 1e+21], "seebeck_coefficient_microvolt_per_K": {"300 K": [-578, -381, -194, -57], "600 K": [-669, -471, -277, -101], "900 K": [-716, -517, -320, -132]}, "seebeck_coefficient_with_scattering_by_density_of_states_microvolt_per_K": {"300 K": [-525, -329, -152, -52], "600 K": [-630, -432, -242, -91], "900 K": [-686, -488, -294, -119]}, "seebeck_coefficient_by_axis_microvolt_per_K": {"best conducting": {"300 K": [-574, -376, -189, -56], "600 K": [-664, -466, -271, -98], "900 K": [-710, -512, -316, -129]}, "second": {"300 K": [-591, -394, -207, -60], "600 K": [-682, -483, -288, -104], "900 K": [-724, -526, -328, -136]}, "third": {"300 K": [-518, -321, -129, -3], "600 K": [-589, -391, -195, -27], "900 K": [-630, -432, -235, -57]}}, "conductivity_over_relaxation_time_1e18_per_ohm_m_s": {"300 K": [0.032, 0.32, 3.1, 31], "600 K": [0.031, 0.31, 3.1, 31], "900 K": [0.031, 0.31, 3.1, 31]}, "conductivity_over_relaxation_time_by_axis_1e18_per_ohm_m_s": {"best conducting": {"300 K": [0.053, 0.53, 5.1, 47], "600 K": [0.049, 0.49, 4.8, 47], "900 K": [0.048, 0.48, 4.7, 46]}, "second": {"300 K": [0.038, 0.38, 3.8, 45], "600 K": [0.041, 0.41, 4.1, 45], "900 K": [0.043, 0.43, 4.3, 45]}, "third": {"300 K": [0.0047, 0.046, 0.36, 1.0], "600 K": [0.0026, 0.026, 0.23, 0.93], "900 K": [0.0017, 0.017, 0.16, 0.83]}}, "fermi_level_above_the_conduction_band_bottom_eV": {"300 K": [-0.11, -0.05, 0.02, 0.18], "600 K": [-0.27, -0.15, -0.03, 0.17], "900 K": [-0.46, -0.28, -0.09, 0.16]}, "conductivity_mass_in_electron_masses": {"300 K": [0.89, 0.89, 0.91, 0.91], "600 K": [0.92, 0.92, 0.92, 0.92], "900 K": [0.92, 0.92, 0.92, 0.92]}, "seebeck_mass_in_electron_masses": {"300 K": [1.9, 1.9, 2.0, 1.9], "600 K": [2.0, 2.0, 2.0, 1.8], "900 K": [1.9, 1.9, 1.9, 1.7]}, "highest_power_factor_over_relaxation_time_1e10_W_per_m_K2_s": {"300 K": 13, "600 K": 35, "900 K": 55}, "doping_at_that_power_factor_per_cm3": {"300 K": 4e+20, "600 K": 5e+20, "900 K": 7e+20}, "seebeck_coefficient_at_that_power_factor_microvolt_per_K": {"300 K": -111, "600 K": -147, "900 K": -159}, "gap_of_these_bands_eV": 3.4}, "ground_state": {"method": "r²SCAN+rVV10", "program": "dft", "energy_above_hull_meV_per_atom": 83, "magnetic_order": "none"}, "notes_on_the_results": {"notes": ["The bands are r²SCAN's, corrected by a fit to HSE06's own levels at 42 k-points. Near the edges the fit misses a point that is left out of it by about 1 meV, on average.", "The bands have a gap of 3.40 eV, against a gap of 2.93 eV in r²SCAN with spin–orbit coupling.", "Within 0.3 eV of their bottom, the conduction bands have minima at the zone-boundary point k = (0.5, 0.5, −0.5) (2 valleys). Here k is in the reciprocal axes of the conventional cell. Valleys with a barrier of under 15 meV between them count as one.", "The values without an axis are for grains of all orientations side by side. In so low a symmetry the axes are the conductivity's principal ones, which are found anew at each doping and temperature. It can conduct under 5% as well along the third as it does at best, so the coefficient there is of little use."]}, "run_times": {"this_property": ["r²SCAN single point, 2 runs (13 atoms): 9 s (48 k-points) and 13 s (200 k-points) on 4 vCPUs (AMD EPYC).", "r²SCAN single point with band energies (13 atoms, 48 k-points, bands at 105 k-points): 11 s on 16 vCPUs (AMD EPYC).", "r²SCAN single point with band energies, 3 runs (13 atoms, 48 k-points): from 9 s (bands at 15 k-points) to 12 s (bands at 45 k-points) on 4 vCPUs (AMD EPYC), summing to 32 s.", "r²SCAN+SOC single point with band energies, 8 runs (13 atoms, 48 k-points): from 5 s (bands at 4 k-points) to 23 s (bands at 58 k-points) on 16 vCPUs, summing to 2.2 min.", "Gaussian-process model of a hybrid's correction to the bands, 3 runs: 2 s each on 4 vCPUs (AMD EPYC), summing to 6 s.", "HSE06+SOC single point with band energies, 2 runs (13 atoms, 30 k-points, light settings): 60 s (bands at 18 k-points) and 2.8 min (bands at 12 k-points) on 16 vCPUs.", "BoltzTraP2, band interpolation and Boltzmann transport (13 atoms, 4 bands, 470 irreducible k-points): 6 s on 4 vCPUs (AMD EPYC).", "BoltzTraP2, band interpolation and search for valleys (13 atoms, 4 bands, 470 irreducible k-points): 5 s on 4 vCPUs (AMD EPYC).", "Together these used 1.7 vCPU-hours."]}}